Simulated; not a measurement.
{"formula": "Ga2S3", "space_group": "Imm2", "property": "second-order optical susceptibility", "method": {"name": "r²SCAN perturbation theory to third order, for the electrons at low frequency with the ions held", "program": "The DFT code, with our own scripts for the figures over directions", "known_error": "In our tests on 17 crystals with gaps over 1.5 eV in r²SCAN, a main entry was typically 15% from the one measured with infrared light and at worst 3 times it, in NaNO₂, and small entries were far rougher."}, "notes": ["The response has local fields but no excitons, and keeps r²SCAN's own gap, which is about 1.9 eV on its k-mesh, though a mesh can miss the band edges.", "d is half of χ⁽²⁾, in Voigt's notation with x, y and z along a, b and c. Symmetry, and Kleinman's at low frequency, gives the entries that aren't listed, and all change sign in the inverted crystal.", "A powder's d is Kurtz and Perry's root mean square over orientations, which ignores phase matching. The largest d is a size, without its sign.", "The remaining notes are on the crystal's structure and ground state.", "The gap in r²SCAN is typically 20 to 30% too narrow, by our tests."], "structure": {"cell": {"a": 3.677, "b": 11.139, "c": 5.365}, "sites": [["Ga", "4d", 0, 0.1592, 0], ["S", "2a", 0, 0, 0.2434], ["S", "4d", 0, 0.3337, 0.236]], "relaxed_in": "r²SCAN", "starting_structure": "a calculated one from the Alexandria database"}, "values": {"powder_d_pm_per_V": 14.8, "largest_d_with_pump_and_harmonic_polarised_alike_pm_per_V": 22.1, "light_polarised_for_that_d": "at θ = 56° from z and φ = 90° from x", "d_pm_per_V": {"d32": 19.8, "d31": -14.5, "d33": -4.68}, "refractive_indices_for_light_polarised": {"along a": 2.35, "along b": 2.361, "along c": 2.306}, "miller_ratio_pm_per_V": 0.165}, "ground_state": {"method": "r²SCAN", "program": "dft", "energy_above_hull_meV_per_atom": 0, "magnetic_order": "none"}, "notes_on_the_results": {"notes": ["Miller's ratio is the powder's d over the cube of the mean linear susceptibility. The run bounds its own numerical error at 0.02 pm/V in an entry of d."]}, "run_times": {"this_property": ["r²SCAN DFPT Raman tensors and χ⁽²⁾ with their ground state (5 atoms, 72 k-points, 576-point k-mesh for the density and further k-points of its own for the field's response): 47 s on 16 vCPUs (AMD EPYC)."]}}